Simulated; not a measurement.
{"formula": "SeO2", "space_group": "P4_2/mbc", "property": "relaxed structure and ground state", "method": {"name": "rev-vdW-DF2", "program": "VASP 6.6.1", "in_general": "The crystal is relaxed with density functional theory in VASP, a plane-wave PAW code, using rev-vdW-DF2, a nonlocal van der Waals functional, with spin. DFT starts from a learned potential's guess (PET-MAD or PET-OMat) where that lies near the starting structure, and from the starting structure too where the guess goes far. A few collinear magnetic orders are tried wherever a moment survives, and the relaxation keeps the starting symmetry unless such an order lowers it. All this is at 0 K, for perfectly ordered crystals, without zero-point energy, spin–orbit coupling or a Hubbard U. VASP gives the energies, forces and stresses, and our own optimiser moves the atoms and the cell, with the stress corrected for the finite cutoff."}, "structure": {"cell": {"a": 8.332, "c": 5.129}, "sites": [["Se", "8h", 0.1321, 0.2096, 0], ["O", "8g", 0.367, 0.867, 0.25], ["O", "8h", 0.0633, 0.827, 0]], "relaxed_in": "rev-vdW-DF2", "starting_structure": "a measured one from the Crystallography Open Database", "before_relaxation": {"space_group": "P4_2/mbc", "cell": {"a": 8.362, "c": 5.061}, "sites": [["Se", "8h", 0.1337, 0.2102, 0], ["O", "8g", 0.362, 0.862, 0.25], ["O", "8h", 0.0571, 0.8249, 0]]}}, "values": {"volume_Å3_per_atom": 14.83, "density_g_per_cm3": 4.14, "formation_energy_eV_per_atom": -0.749, "band_gap_eV": 3.3, "least_direct_gap_eV": 3.66, "magnetic_order": "none"}, "measured": ["Measured at 286 K: a = 8.362 Å and c = 5.061 Å (Ståhl et al., Zeitschrift für Kristallographie 202, 99, 1992; COD 9008418). The relaxed volume is 0.6% larger. In the measured cell, the relaxed fractional coordinates put every atom within 0.06 Å of its measured place."], "notes_on_the_results": {"notes": ["Relaxed SeO₂: space group P4_2/mbc, 24 atoms in the primitive cell, 14.83 Å³ per atom, 4.14 g/cm³", "Neighbours: Se has 3 O (1 at 1.66 and 2 at 1.83 Å) [SeO₃ trigonal pyramid]. O1 has 2 Se at 1.83 Å (120° apart). O2 has 1 Se at 1.66 Å.", "The strongest bonds, judged by their lengths, form chains, and the shortest contact between those is Se–O at 2.72 Å.", "Formation energy: −0.749 eV per atom, from trigonal Se (space group P3_121) and O₂ molecules.", "Magnetism: no moments survive from a start with parallel spins.", "Band gap (rev-vdW-DF2): 3.30 eV, indirect, from Z to M. The least direct gap is 3.66 eV, at M."]}, "run_times": {"this_calculation": ["VASP, rev-vdW-DF2 single point (24 atoms, 16 k-points, spin-polarised, light settings): 83 s on 32 vCPUs (Intel Xeon).", "The learned potential PET-OMat, finite-difference Hessian to precondition DFT's relaxation, 2 runs (24 atoms): 10 to 11 s each on 4 vCPUs (AMD EPYC).", "VASP, rev-vdW-DF2 relaxation, 2 runs (24 atoms): 2.4 min (54 k-points, 3 steps) and 6.5 min (16 k-points, 5 steps) on 32 vCPUs (Intel Xeon).", "VASP, rev-vdW-DF2 single point with band energies (24 atoms, 24 k-points, bands at 46 k-points): 2.2 min on 32 vCPUs (AMD EPYC).", "Together these used 6.7 vCPU-hours."]}}